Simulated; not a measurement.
{"formula": "GeSe2", "space_group": "P2_1/c", "property": "phonon spectrum", "method": {"name": "harmonic phonons by finite displacements in r²SCAN+rVV10", "program": "The DFT code for the forces and phonopy 4.13 for the interpolation, with our own scripts for the force constants and sums", "known_error": "In our tests of r²SCAN on insulators without moments, the highest optical frequency at Γ, without any longitudinal shift, was typically 1.3% from the measured one (91 crystals) and the entropy at 298 K 1.2% (62), with nine in ten within about 6 and 4%, but one soft polar mode was 30% too low."}, "notes": ["The force constants are from frozen waves at 8 distinct wavevectors, on a superlattice that is at least 14 Å across.", "The LO–TO splitting is from Born charges and ε∞ found by perturbation theory with r²SCAN.", "The optical frequencies at Γ are without the shift of the longitudinal modes.", "The sums over the modes are given whether or not the crystal survives to each temperature, and leave out anharmonicity and thermal expansion.", "An instability between the calculated wavevectors could be missed, as could a weak one to a uniform strain.", "The Debye temperature is that of a Debye spectrum with the same mean frequency, and can lie far from the usual one, which rests on the sound waves.", "The dispersion's lines are in the reciprocal axes of the conventional cell, and run from Γ up to the wave that doubles the primitive cell. A point with * is interpolated, which is least sure for the lowest branches, and can make a real mode imaginary. At ζ = 0 the longitudinal modes have their shift for that direction. Only the lowest and the highest modes are listed, and … stands for the rest.", "Wavevectors q are in the reciprocal axes of the conventional cell.", "The remaining notes are on the crystal's structure and ground state.", "A real form can lie above another if it is made at high pressure or temperature. DFT can also misrank two forms, as r²SCAN puts rutile above anatase, and hcp Co above bcc.", "The gap in r²SCAN+rVV10 is typically 20 to 30% too narrow, by our tests."], "caution": "The crystal's structure or ground state is in some doubt; see the notes after the results.", "structure": {"cell": {"a": 7.035, "b": 16.937, "c": 11.844, "beta": 90.84}, "sites": [["Ge", "4e", 0.1708, 0.1492, 0.2772], ["Ge", "4e", 0.1592, 0.5005, 0.2994], ["Ge", "4e", 0.342, 0.1537, 0.7216], ["Ge", "4e", 0.326, 0.6903, 0.2269], ["Se", "4e", 0.0824, 0.6605, 0.0948], ["Se", "4e", 0.1585, 0.2449, 0.1334], ["Se", "4e", 0.174, 0.0223, 0.1927], ["Se", "4e", 0.2296, 0.116, 0.9019], ["Se", "4e", 0.2774, 0.0358, 0.6195], ["Se", "4e", 0.326, 0.6775, 0.791], ["Se", "4e", 0.3278, 0.6071, 0.3863], ["Se", "4e", 0.4259, 0.1705, 0.4034]], "relaxed_in": "r²SCAN+rVV10", "starting_structure": "a calculated one from the Materials Project"}, "values": {"has_imaginary_modes": false, "highest_frequency_cm-1": 335, "optical_frequencies_at_gamma_cm-1": [17, 22, 22, 28, 29, 29, 30, 34, 34, 34, 37, 38, 38, 41, 41, 44, 46, 51, 52, 56, 56, 59, 59, 61, 62, 62, 62, 64, 66, 66, 67, 70, 70, 71, 72, 72, 73, 77, 80, 80, 81, 82, 84, 85, 85, 86, 87, 87, 88, 92, 92, 93, 93, 94, 96, 96, 97, 102, 103, 105, 105, 116, 116, 116, 117, 118, 118, 119, 121, 124, 126, 141, 141, 150, 151, 164, 165, 192, 192, 192, 194, 207, 209, 209, 209, 211, 211, 211, 212, 213, 213, 214, 214, 244, 244, 244, 244, 248, 249, 250, 250, 251, 251, 254, 254, 255, 255, 263, 264, 264, 265, 268, 274, 281, 281, 282, 283, 285, 289, 290, 290, 293, 293, 294, 294, 300, 300, 301, 302, 302, 303, 304, 304, 308, 310, 312, 313, 327, 329, 330, 334], "highest_longitudinal_frequency_at_gamma_cm-1": 335, "frequencies_at_zone_boundary_cm-1": {"q = (0, 1/2, 0)": [11, 11, 17, 17, 26, 26, 27, 27, 32, 32, 33, 33, 36, 36, 38, 38, 44, 44, 46, 46, 46, 46, 50, 50, 56, 56, 60, 60, 64, 64, 65, 65, 68, 68, 69, 69, 73, 73, 75, 75, 78, 78, 80, 80, 82, 82, 84, 84, 86, 86, 86, 86, 91, 91, 94, 94, 96, 96, 98, 98, 104, 104, 105, 105, 115, 115, 117, 117, 119, 119, 122, 122, 129, 129, 130, 130, 159, 159, 160, 160, 192, 192, 193, 193, 208, 208, 209, 209, 211, 211, 211, 211, 213, 213, 214, 214, 244, 244, 244, 244, 250, 250, 250, 250, 255, 255, 255, 255, 259, 259, 264, 264, 264, 264, 276, 276, 282, 282, 282, 282, 288, 288, 291, 291, 293, 293, 294, 294, 301, 301, 301, 301, 303, 303, 304, 304, 310, 310, 312, 312, 328, 328, 332, 332], "q = (0, 0, 1/2)": [13, 13, 16, 16, 25, 25, 27, 27, 29, 29, 33, 33, 34, 34, 36, 36, 40, 40, 45, 45, 52, 52, 56, 56, 60, 60, 62, 62, 62, 62, 65, 65, 66, 66, 70, 70, 72, 72, 74, 74, 78, 78, 80, 80, 82, 82, 84, 84, 87, 87, 88, 88, 92, 92, 94, 94, 95, 95, 96, 96, 102, 102, 105, 105, 116, 116, 117, 117, 118, 118, 120, 120, 125, 125, 141, 141, 151, 151, 164, 164, 192, 192, 193, 193, 208, 208, 209, 209, 211, 211, 212, 212, 213, 213, 214, 214, 244, 244, 244, 244, 249, 249, 250, 250, 251, 251, 254, 254, 255, 255, 263, 263, 265, 265, 271, 271, 281, 281, 282, 282, 286, 286, 290, 290, 293, 293, 293, 293, 300, 300, 301, 301, 302, 302, 304, 304, 309, 309, 313, 313, 329, 329, 335, 335], "q = (1/2, 1/2, 0)": [21, 21, 24, 24, 26, 26, 28, 28, 32, 32, 34, 34, 41, 41, 46, 46, 47, 47, 51, 51, 60, 60, 61, 61, 63, 63, 63, 63, 65, 65, 67, 67, 68, 68, 71, 71, 72, 72, 75, 75, 77, 77, 80, 80, 81, 81, 83, 83, 89, 89, 91, 91, 91, 91, 92, 92, 103, 103, 105, 105, 109, 109, 112, 112, 113, 113, 114, 114, 122, 122, 125, 125, 136, 136, 140, 140, 158, 158, 159, 159, 192, 192, 192, 192, 203, 203, 203, 203, 204, 204, 205, 205, 211, 211, 211, 211, 244, 244, 245, 245, 250, 250, 250, 250, 255, 255, 255, 255, 261, 261, 262, 262, 274, 274, 281, 281, 283, 283, 285, 285, 289, 289, 290, 290, 291, 291, 293, 293, 301, 301, 302, 302, 303, 303, 303, 303, 307, 307, 307, 307, 316, 316, 317, 317], "q = (0, 1/2, 1/2)": [21, 21, 23, 23, 24, 24, 25, 25, 30, 30, 32, 32, 36, 36, 37, 37, 43, 43, 46, 46, 47, 47, 50, 50, 58, 58, 58, 58, 64, 64, 65, 65, 68, 68, 68, 68, 73, 73, 76, 76, 79, 79, 80, 80, 81, 81, 84, 84, 86, 86, 86, 86, 92, 92, 93, 93, 97, 97, 98, 98, 105, 105, 105, 105, 116, 116, 116, 116, 120, 120, 121, 121, 130, 130, 130, 130, 159, 159, 160, 160, 192, 192, 193, 193, 208, 208, 208, 208, 211, 211, 211, 211, 214, 214, 214, 214, 244, 244, 245, 245, 250, 250, 250, 250, 254, 254, 255, 255, 263, 263, 263, 263, 264, 264, 265, 265, 282, 282, 282, 282, 287, 287, 289, 289, 293, 293, 293, 293, 301, 301, 301, 301, 303, 303, 304, 304, 310, 310, 312, 312, 332, 332, 332, 332], "q = (1/2, 0, 0)": [22, 24, 24, 24, 27, 28, 28, 30, 31, 32, 35, 36, 40, 41, 43, 43, 46, 47, 47, 50, 56, 56, 59, 59, 62, 62, 63, 63, 65, 66, 67, 68, 71, 72, 72, 72, 74, 74, 74, 76, 76, 76, 78, 79, 84, 84, 85, 87, 88, 89, 89, 90, 90, 92, 92, 93, 101, 101, 103, 103, 110, 110, 111, 112, 113, 113, 114, 114, 123, 124, 124, 124, 137, 137, 138, 138, 158, 158, 159, 160, 192, 192, 192, 193, 203, 203, 203, 204, 204, 205, 205, 206, 211, 211, 211, 212, 244, 244, 245, 245, 249, 249, 250, 250, 256, 256, 256, 256, 260, 261, 261, 262, 272, 277, 279, 280, 283, 284, 285, 287, 288, 288, 289, 290, 290, 292, 292, 294, 300, 301, 301, 301, 302, 303, 304, 304, 308, 308, 308, 308, 314, 316, 317, 317], "q = (1/2, 0, 1/2)": [23, 23, 26, 26, 29, 29, 30, 30, 31, 31, 33, 33, 40, 40, 44, 44, 46, 46, 48, 48, 56, 56, 59, 59, 61, 61, 63, 63, 66, 66, 68, 68, 71, 71, 72, 72, 73, 73, 74, 74, 76, 76, 80, 80, 85, 85, 86, 86, 89, 89, 91, 91, 91, 91, 92, 92, 101, 101, 103, 103, 111, 111, 112, 112, 112, 112, 114, 114, 124, 124, 124, 124, 137, 137, 138, 138, 159, 159, 159, 159, 192, 192, 192, 192, 203, 203, 204, 204, 205, 205, 205, 205, 211, 211, 211, 211, 244, 244, 245, 245, 249, 249, 250, 250, 256, 256, 256, 256, 260, 260, 261, 261, 275, 275, 279, 279, 282, 282, 286, 286, 288, 288, 290, 290, 291, 291, 293, 293, 300, 300, 301, 301, 303, 303, 303, 303, 308, 308, 308, 308, 316, 316, 317, 317], "q = (1/2, 1/2, 1/2)": [23, 23, 23, 23, 28, 28, 29, 29, 31, 31, 34, 34, 40, 40, 46, 46, 48, 48, 50, 50, 61, 61, 61, 61, 62, 62, 63, 63, 64, 64, 67, 67, 69, 69, 69, 69, 74, 74, 75, 75, 77, 77, 78, 78, 82, 82, 82, 82, 90, 90, 90, 90, 92, 92, 92, 92, 104, 104, 105, 105, 110, 110, 111, 111, 112, 112, 114, 114, 123, 123, 124, 124, 137, 137, 139, 139, 159, 159, 159, 159, 192, 192, 192, 192, 203, 203, 203, 203, 205, 205, 205, 205, 211, 211, 211, 211, 244, 244, 244, 244, 250, 250, 250, 250, 255, 255, 255, 255, 261, 261, 261, 261, 276, 276, 278, 278, 283, 283, 285, 285, 289, 289, 290, 290, 292, 292, 292, 292, 301, 301, 301, 301, 302, 302, 303, 303, 307, 307, 307, 307, 316, 316, 317, 317]}, "dispersion_cm-1": {"(ζ, 0, 0)": {"ζ = 0": [0, 0, 0, 17, 22, 22, 28, 29, 29, 30, 33, 34, 34, 37, 38, 38, 41, "…", 313, 327, 329, 330, 334], "ζ = 1/4*": [9, 16, 20, 22, 25, 27, 27, 29, 30, 32, 34, 35, 38, 40, 42, "…", 314, 319, 320, 323, 326], "ζ = 1/2": [22, 24, 24, 24, 27, 28, 28, 30, 31, 32, 35, 36, 40, 41, 43, 43, "…", 308, 314, 316, 317, 317]}, "(0, ζ, 0)": {"ζ = 0": [0, 0, 0, 17, 22, 22, 28, 29, 29, 30, 33, 34, 34, 37, 38, 38, 41, "…", 313, 327, 329, 330, 334], "ζ = 1/4*": [5, 9, 15, 16, 23, 25, 26, 28, 30, 31, 33, 34, 35, 37, 38, "…", 313, 328, 329, 330, 334], "ζ = 1/2": [11, 11, 17, 17, 26, 26, 27, 27, 32, 32, 33, 33, 36, 36, 38, 38, 44, 44, 46, 46, 46, 46, 50, 50, 56, 56, 60, 60, 64, 64, "…", 304, 304, 310, 310, 312, 312, 328, 328, 332, 332]}, "(0, 0, ζ)": {"ζ = 0": [0, 0, 0, 17, 22, 22, 28, 29, 29, 30, 33, 34, 34, 37, 38, 38, 41, "…", 313, 327, 329, 334, 335], "ζ = 1/4*": [7, 8, 14, 20, 20, 21, 27, 28, 30, 31, 33, 34, 35, 36, 37, 37, "…", 313, 328, 329, 334, 335], "ζ = 1/2": [13, 13, 16, 16, 25, 25, 27, 27, 29, 29, 33, 33, 34, 34, 36, 36, 40, 40, 45, 45, 52, 52, 56, 56, 59, 59, 62, 62, 63, 63, "…", 304, 304, 309, 309, 313, 313, 329, 329, 335, 335]}}, "density_of_states": {"bin_width_cm-1": 20, "percent_of_modes": [1, 9, 7, 13, 11, 7, 4, 2, 1, 3, 8, 0, 9, 5, 9, 9, 2]}, "mean_frequency_cm-1": 160, "mean_frequency_by_element_cm-1": {"Ge": 203, "Se": 139}, "debye_temperature_of_the_mean_frequency_K": 308, "widest_gap_cm-1": 30, "branch_groups": [{"branches": 76, "range_cm-1": [0, 143], "kinetic_energy_percent": {"Se": 77, "Ge": 23}}, {"branches": 4, "range_cm-1": [150, 165], "kinetic_energy_percent": {"Se": 70, "Ge": 30}}, {"branches": 4, "range_cm-1": [192, 194], "kinetic_energy_percent": {"Se": 98}}, {"branches": 12, "range_cm-1": [203, 214], "kinetic_energy_percent": {"Se": 98}}, {"branches": 48, "range_cm-1": [244, 335], "kinetic_energy_percent": {"Ge": 60, "Se": 40}}], "zero_point_energy_meV_per_atom": 29.8, "vibrational_free_energy_meV_per_atom": {"50 K": 28, "100 K": 22, "200 K": -2, "298 K": -37, "600 K": -187, "1000 K": -444}, "vibrational_entropy_J_per_K_mol_atoms": {"50 K": 7.3, "100 K": 16.2, "200 K": 29.5, "298 K": 38.5, "600 K": 55.4, "1000 K": 68.0}, "isochoric_heat_capacity_J_per_K_mol_atoms": {"50 K": 9.6, "100 K": 16.2, "200 K": 21.7, "298 K": 23.4, "600 K": 24.5, "1000 K": 24.8}, "isochoric_specific_heat_at_298_K_J_per_g_K": 0.304, "mean_on_site_force_constant_N_per_m": {"Ge": 222, "Se": 127}, "rms_displacement_along_one_axis_at_298_K_Å": {"Ge": 0.143, "Se": 0.168}, "rms_displacement_along_one_axis_at_0_K_Å": {"Ge": 0.045, "Se": 0.052}, "rms_displacement_by_axis_at_298_K_Å": {"Ge": {"a": 0.133, "b": 0.12, "c": 0.169}, "Se": {"a": 0.167, "b": 0.152, "c": 0.182}}}, "measured": ["Measured on GeSe2 (phase not stated): heat capacity 71.2 J/(mol K) (298.15 K).", "Measured on GeSe2 (phase not stated): heat capacity 71.7 J/(mol K) (298.15 K, adiabatic calorimetry).", "Measured on GeSe2 (phase not stated): standard entropy 112.6 J/(mol K), or 37.53 J/(K·mol of atoms) (298.15 K).", "Measured on GeSe2 (phase not stated): standard entropy 112.5 J/(mol K), or 37.5 J/(K·mol of atoms) (298 K).", "Measured on GeSe2 (phase not stated): standard entropy 115.4 J/(mol K), or 38.47 J/(K·mol of atoms) (298.15 K, adiabatic calorimetry)."], "ground_state": {"method": "r²SCAN+rVV10", "program": "dft", "energy_above_hull_meV_per_atom": 9, "magnetic_order": "none"}, "notes_on_the_results": {"notes": ["The zone's boundary is listed only where a wave doubles the cell. The softest mode there has 70% of its kinetic energy on Se and 30% on Ge, and moves the atoms mostly along c. Se moves furthest.", "The remaining notes are on the crystal's structure and ground state.", "The crystal lies 9 meV per atom above another structure of this formula, one from the Materials Project in space group I-42d, whose strongest bonds, judged by their lengths, form a three-dimensional network."]}, "run_times": {"this_property": ["r²SCAN+rVV10 single point, 330 runs: from 69 s (48 atoms, 32 k-points) to 3.8 min (96 atoms, 16 k-points) on 16 vCPUs (AMD EPYC), summing to 12 h.", "r²SCAN DFPT permittivity and Born charges with their ground state (48 atoms, 12 k-points, 30-point k-mesh for the density and further k-points of its own for the field's response): 14 min on 16 vCPUs (Intel Xeon).", "phonopy, phonon spectrum and thermal properties from given force constants (48 atoms): 14 s on 4 vCPUs (AMD EPYC).", "phonopy, phonon density of states from given force constants (48 atoms): 5 s on 4 vCPUs (AMD EPYC).", "phonopy, phonon dispersion from given force constants (48 atoms): 3 s on 4 vCPUs (AMD EPYC).", "Together these used 193 vCPU-hours."]}}